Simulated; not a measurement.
{"formula": "Ta2NiTeSe4", "space_group": "Cmcm", "property": "orbital make-up of the electronic states", "method": {"name": "r²SCAN+rVV10, with Löwdin's projections of the states", "program": "our DFT code", "known_error": "In our tests on 61 crystals, our DFT code and VASP agreed within 0.05 eV on a centre and 1 point on a share nine times in ten, but another choice of orbitals often changes a share by 10 to 60% of itself, and typically moves a centre by 0.1 eV, or by 0.3 for an early metal's d and 0.7 for a metal's p."}, "notes": ["Our DFT code projects the states on free atoms' orbitals, made orthogonal by Löwdin's method, and our own script averages over energy, so counts and shares are approximate.", "A shell's centre is the mean energy of the middle 80% of its filled states, over all its element's atoms, and its marks are the means around their 10% and 90% points. Its count includes its share of the bonds, so a formally empty shell has one too.", "Energies are from the Fermi level, and states are counted down to −12 eV, or −17 for Ta 5d, Te 5s, Te 5p and Se 4p. A shell may have gaps between its marks, so its centre is a mean and needn't be a level. Weight in a distant band can pull a mark far out, and the centre too.", "Densities of states are of both spins, and are converged to about 5%, except beside narrow peaks and in dips. Those at the Fermi level are averaged over about 0.1 eV, so beside a steep edge they take in its tail.", "The rest of the states lies in shells that aren't named, such as most elements' outer s, or in no orbital, as between the atoms. Most metals' empty p shells aren't projected on, so their neighbours' counts and shares take in part of that weight.", "These states are calculated without spin–orbit coupling, which would split Se 4p, Ta 5d and Te 5p."], "structure": {"cell": {"a": 3.51, "b": 13.239, "c": 15.896}, "sites": [["Ni", "4c", 0, 0.2106, 0.25], ["Ta", "8f", 0, 0.2731, 0.607], ["Te", "4c", 0, 0.8465, 0.25], ["Se", "8f", 0, 0.0935, 0.141], ["Se", "8f", 0, 0.3548, 0.0456]], "relaxed_in": "r²SCAN+rVV10", "starting_structure": "a calculated one, made by putting other elements into a structure from the Materials Project or the Crystallography Open Database and relaxing it with the learned potential PET-OMat"}, "values": {"filled_shells": {"Ni 3d": {"electrons_per_atom": 8.8, "centre_eV": -2.22, "lower_mark_eV": -4.0, "upper_mark_eV": -0.9}, "Ta 5d": {"electrons_per_atom": 3.8, "centre_eV": null, "lower_mark_eV": null, "upper_mark_eV": -1.0}, "Te 5s": {"electrons_per_atom": 1.8, "centre_eV": -11.89, "lower_mark_eV": -12.6, "upper_mark_eV": -6.8}, "Te 5p": {"electrons_per_atom": 4.2, "centre_eV": -3.71, "lower_mark_eV": -5.9, "upper_mark_eV": -1.0}, "Se 4p": {"electrons_per_atom": 4.4, "centre_eV": -3.53, "lower_mark_eV": -5.6, "upper_mark_eV": -1.4}}, "states_at_the_fermi_level_per_eV_per_atom": 0.23, "mean_states_per_eV_per_atom_in_ranges_from_the_fermi_level": {"−1.5 to 0 eV": 0.55, "−0.3 to 0 eV": 0.23, "0 to 0.3 eV": 0.26, "0 to 1.5 eV": 0.48}, "shares_at_the_fermi_level_percent": {"Ta 5d": 53, "Se 4p": 17, "Ni 3d": 15, "Te 5p": 10, "the rest": 5}, "states_at_the_fermi_level_per_eV_per_atom_of_its_element": {"Ni 3d": 0.27, "Ta 5d": 0.49, "Te 5s": 0.003, "Te 5p": 0.19, "Se 4p": 0.078}}, "ground_state": {"method": "r²SCAN+rVV10", "program": "our DFT code", "energy_above_hull_meV_per_atom": 19, "magnetic_order": "none"}, "notes_on_the_results": {"notes": ["Part of Ta 5d lies far down, among the s bands, which pull its lower mark down to −9.0 eV, and can pull its centre too, which comes out at −3.55 eV, so neither is given as a value.", "Within 1.5 eV of the Fermi level the density of states, per eV and atom and averaged over about 0.1 eV, is highest (1.04) at the upper end of that range. Within 1.5 eV of the Fermi level it is lowest (0.22) at +0.05 eV."]}, "run_times": {"this_property": ["Our DFT code, r²SCAN+rVV10 single point with density of states (16 atoms, 363 k-points, 1,805-point k-mesh for the density of states): 66 s on 16 vCPUs (AMD EPYC)."]}}